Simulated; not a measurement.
{"formula": "GaPuO4(OH)2", "space_group": "P-1", "property": "effective masses", "method": {"name": "r²SCAN without spin–orbit coupling or phonons, as the bare bands' conductivity masses, averaged over each edge's carriers at 300 K", "program": "The DFT code and BoltzTraP2 26.3.1", "known_error": "We have no test on magnets or on bands as narrow as its electrons', whose masses depend strongly on the functional, and whose real carriers often hop as small polarons."}, "notes": ["A carrier's mass is the harmonic mean over directions.", "The distance to the next band is the least at one k-point, among the states within 0.1 eV of the edge.", "The moments are held in their order, which a real crystal may have lost at 300 K. Another order, even of nearly the same energy, can halve or double a heavy mass.", "In reality an actinide's 5f bands are much changed by spin–orbit coupling and by correlation, which are left out, so the figures for any edge that is made of them are only a rough guide.", "The remaining notes are on the crystal's structure and ground state.", "A partly filled 5f shell has several states in r²SCAN, and a calculation can end in one that is up to 0.1 eV per atom above the lowest, with another gap and another ranking of the magnetic orders.", "r²SCAN puts the filled 5f levels of plutonium too high and the empty ones too low, so the real gap may be much wider than r²SCAN's, as it was by 1.5 to 2 eV in our tests of three dioxides.", "With spin–orbit coupling a gap in r²SCAN is usually too narrow, so it needn't be nearer the real one than the gap without.", "r²SCAN can choose the wrong magnetic order, or give one to a crystal that really has none."], "caution": "Some of these results are doubtful; see the notes after them.", "values": {"electron_mass_mₑ": 9.1, "electron_masses_by_direction_mₑ": {"at 16° from [1−1−1]": 6.2, "at 16° from [1−11]": 10, "at 24° from [110]": 13}, "electron_density_of_states_mass_mₑ": 8.5, "effective_density_of_conduction_states_at_300_K_per_cm3": 6.2e+20, "distance_to_the_next_conduction_band_of_its_spin_eV": 0.03, "hole_mass_mₑ": 2.3, "hole_masses_by_direction_mₑ": {"at 20° from [10−1]": 1.4, "at 14° from [110]": 2.6, "at 15° from the normal to the ac plane": 4.1}, "hole_density_of_states_mass_mₑ": 2.4, "effective_density_of_valence_states_at_300_K_per_cm3": 9.5e+19, "distance_to_the_next_valence_band_of_its_spin_eV": 0.33}, "structure": {"cell": {"a": 4.94, "b": 5.015, "c": 5.428, "alpha": 62.64, "beta": 89.65, "gamma": 64.63}, "sites": [["Ga", "1a", 0, 0, 0], ["Pu", "1f", 0.5, 0, 0.5], ["O", "2i", 0.0779, 0.5439, 0.2288], ["O", "2i", 0.2576, 0.8604, 0.7428], ["O", "2i", 0.3754, 0.8803, 0.2562], ["H", "2i", 0.1094, 0.4725, 0.7836]], "relaxed_in": "r²SCAN", "starting_structure": "a calculated one from the Alexandria database"}, "ground_state": {"method": "r²SCAN", "program": "dft", "energy_above_hull_meV_per_atom": 112, "magnetic_order": "antiferromagnetic"}, "notes_on_the_results": {"notes": ["The gap of these bands, 1.62 eV, is well under HSE06's, 2.85, so their edges may be other states than the real ones, or have other shapes.", "The magnetic cell is twice as large as the crystal's primitive cell. That folds the bands, so the next band can be the same one, brought from another wavevector.", "The remaining notes are on the crystal's structure and ground state.", "The ground state's moments on plutonium are the spins alone, without the orbital moments that spin–orbit coupling brings. The real moments on plutonium, and their order, may be quite different, or they may vanish."]}, "run_times": {"this_property": ["r²SCAN single point with band energies, 5 runs (20 atoms, 192 k-points, spin-polarised): from 23 s (bands at 85 k-points) to 2.1 min (bands at 320 k-points) on 16 vCPUs, summing to 6.3 min.", "BoltzTraP2, band interpolation and Boltzmann transport (20 atoms, 14 bands, 487 irreducible k-points): 16 s on 4 vCPUs (AMD EPYC).", "Together these used 1.7 vCPU-hours."]}}